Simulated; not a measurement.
{"step": "CH2CH* → CH2C* + H*", "face": "C54-TiSi₂(131)", "about": "Part of a network of reactions for the thermal atomic layer deposition of TiSi2 on itself. The slab was cut from the crystal at rev-vdW-DF2's lattice (a = 4.805, b = 8.267, c = 8.541 Å), and is 7.5 Å thick, with its lowest 50% of atoms held and Si and Ti outermost. In rev-vdW-DF2 its surface energy is 10% above that of the lowest face that was tried, (111), at chemical potentials midway between those of the film's equilibria with its two neighbouring solids. In rev-vdW-DF2's tests of this slab with Cl, CO and an adatom, a finer k-mesh than the energies' moved an energy of adsorption by up to 0.01 eV (0.8%), a wider cell (where the site was the same) by 0.008 eV (0.5%), and more held layers by 0.01 eV (0.7%), where the percentages are of those energies' mean size. By rev-vdW-DF2's static energies this ending would take up more Si even at the film's Si-poor limit, so a lone fragment here binds to a face that would probably be partly covered. The film is taken to be this form of the crystal, though it may grow in another, or be amorphous.", "method": "Plane-wave PAW DFT in our DFT code. rev-vdW-DF2 made the structures and vibrations, from starts that learned potentials proposed, and r²SCAN+rVV10, optB88-vdW and RPBE are single points on those structures. optB88-vdW is close kin to rev-vdW-DF2, so their agreement shows little, and RPBE has no dispersion, so it binds large fragments too weakly. A star marks what is adsorbed. Each fragment is alone in its cell on a clean face, where a film that grows is crowded and rough. Energies are electronic, with no zero-point energy unless they say so. The slab is Ti24Si48, with its lowest 36 atoms held, in a cell of 1.11 nm² by 22.5 Å, with a dipole correction. Its k-mesh is 2×2 shifted for structures and 3×3 shifted for energies, which are extrapolated from a Gaussian smearing of 0.2 eV. Each energy had a search for lower electronic states. rev-vdW-DF2's also tested for a magnet, and the other methods have spin only where it found one. Wavenumbers are with the slab held still, so by the reduced mass the stretch of a bond to one of its atoms is too low, by up to about half where that atom is much the lighter. Reactants and products are each at their lowest found, and apart, from runs that aren't among those timed here. Atoms count as bonded within 1.22 times the sum of their covalent radii plus 0.1 Å, and hollows of different stacking aren't told apart.", "search": "The learned potential PET-MAD began 18 scans and 40 guesses with the bonds half made, and refined the lowest, which it also tried at 24 other places. Another learned potential climbed from 32 copies of the lowest tops. DFT tried 1 of the lowest paths, and a lower one may exist. Moves between sites and conformers are taken to be faster than the step. One calculator jumped between all these structures, which is the likely cause of any warning on its trajectory's energy.", "known_errors": ["Against 15 barriers of small molecules on Ru, Rh, Ir and NiAl, derived from measurements (three are those of functionals that match molecular beams, one of them RPBE), the mean absolute error was 0.41 eV (46% of the mean size) in rev-vdW-DF2, 0.50 (55%) in r²SCAN+rVV10, 0.35 (39%) in optB88-vdW and 0.16 (18%) in RPBE. On average rev-vdW-DF2 put the 7 from the gas 0.56 eV (77%) too low, the 5 splittings on the surface 0.29 eV (31%) too low and the 3 recombinations 0.28 eV (22%) too high. In rev-vdW-DF2, 29 differences between them of over 0.2 eV (0.87 on average) were 58% off, and 86% had the right sign. So rev-vdW-DF2 missed our pass mark (0.2 eV and 25%, with differences under 50% off and 85% right in sign). RPBE met it. Trends between faces are barely tested. No measured case had a halogen, a precursor or a large ligand, or was on Mo or a silicide.", "A random 162 steps were searched again on PET-MAD alone, about three times as hard and from another seed. In rev-vdW-DF2 its top was over 0.1 eV lower (about 14% of a typical barrier) in 24, and that much higher in 11. Only 10 of the lower ones were converged saddles that lead to the products, and those were at most 0.5 eV lower.", "As a test of the program alone, VASP made r²SCAN+rVV10 single points on the same structures for 1099 steps of smaller fragments without spin. Its barriers differed from our DFT code's by a mean 0.004 eV (0.6% of their mean size), and by at most 0.03."], "outcome": "The top is a saddle that was converged on DFT's forces, with a negative curvature along its mode. DFT relaxations from its two sides gave the structures before and after it. Those could stop at 0.05 eV/Å, so either may be a shelf and no true minimum.", "top_above_the_reactants_eV": {"rev-vdW-DF2": 0.75, "r²SCAN+rVV10": 0.83, "optB88-vdW": 0.79, "RPBE": 0.79, "range": "0.08 eV, 10% of their mean size (0.08 eV without RPBE)"}, "reaction_energy_eV": {"rev-vdW-DF2": 0.22, "r²SCAN+rVV10": 0.28, "optB88-vdW": 0.22, "RPBE": 0.25, "range": "0.06 eV, 25% of their mean size (0.06 eV without RPBE)", "signs": "agree"}, "rates": {"about": "By transition-state theory, at kT/h over the highest in free energy of the top and the two sides, with no tunnelling, diffusion or count of equivalent paths. Where two fragments meet, a constant is per site, and is to be multiplied by both coverages. The adsorbate's atoms vibrate harmonically on a rigid slab, with imaginary modes and those under 50 cm⁻¹ raised to that, which understates the entropy of what is loosely bound.", "°C": [200, 300, 400], "forward": {"rev-vdW-DF2_zero_point_change_to_the_top_eV": -0.14, "rev-vdW-DF2_prefactor_over_the_top_at_300_°C_per_s": "1.0e+13", "log10_rate_constant_per_s": {"rev-vdW-DF2": [6.4, 7.6, 8.5], "r²SCAN+rVV10": [5.6, 7.0, 7.9], "optB88-vdW": [6.0, 7.3, 8.2], "RPBE": [6.0, 7.3, 8.2], "range": [0.8, 0.6, 0.6], "range_without_RPBE": [0.8, 0.6, 0.6]}}, "backward": {"rev-vdW-DF2_zero_point_change_to_the_top_eV": -0.06, "rev-vdW-DF2_prefactor_over_the_top_at_300_°C_per_s": "1.2e+13", "log10_rate_constant_per_s": {"rev-vdW-DF2": [8.0, 8.9, 9.6], "r²SCAN+rVV10": [7.8, 8.8, 9.5], "optB88-vdW": [7.5, 8.5, 9.3], "RPBE": [7.9, 8.9, 9.5], "range": [0.5, 0.4, 0.3], "range_without_RPBE": [0.5, 0.4, 0.3]}}}, "in_rev-vdW-DF2": {"apart": {"CH2CH*": "C to 1 Si and 2 Ti; H to 1 Ti; C to 1 Ti", "CH2C*": "C to 2 Si and 1 Ti; C to 1 Ti", "H*": "H to 2 Ti"}, "along_the_path": {"before": {"eV_against_the_top_on_the_structures_mesh": -0.76, "parting_C1–H2_Å": 1.14, "bonded": "C to 1 Si and 2 Ti; H to 1 Ti; C to 1 Ti"}, "top": {"eV_against_the_top_on_the_structures_mesh": 0.0, "parting_C1–H2_Å": 1.68, "bonded": "C to 1 Si and 2 Ti; H to 1 Ti; C to 1 Ti"}, "after": {"eV_against_the_top_on_the_structures_mesh": -0.33, "parting_C1–H2_Å": 2.53, "bonded": "C to 1 Si and 2 Ti; H to 1 Si and 1 Ti; C to 1 Ti"}}, "at_the_top": {"bonds_to_the_slab_Å": {"C1–Si(s)": [1.9], "C1–Ti(s)": [2.07, 2.29], "H2–Ti(s)": [1.79], "C3–Ti(s)": [2.26]}, "own_bonds_Å": {"C1–C3": 1.41, "C3–H4": 1.1, "C3–H5": 1.1}, "bader_charge_e": -1.55, "bader_charges_e": {"C1": -1.16, "H2": -0.18, "C3": -0.26, "H4": 0.02, "H5": 0.03}, "work_function_eV": {"clean": 4.38, "with_it": 4.39}, "d_band_centre_of_the_bonded_atoms_when_clean_eV": 1.09, "largest_move_of_a_slab_atom_Å": 0.19, "wavenumbers_cm-1": "1048i 193 256 382 403 483 504 629 746 997 1258 1407 1576 2953 3036", "structure_Å": "C1 0.00 0.00 1.03; H2 -0.89 -1.42 1.02; C3 -0.60 0.79 2.02; H4 -1.52 0.42 2.50; H5 -0.02 1.49 2.63; Ti(s) -0.20 -1.23 -0.62; Ti(s) -1.17 1.70 0.03; Si(s) 1.48 0.59 -0.01"}}, "run_times": ["a search for a fragment's poses with the learned potential PET-MAD (77 atoms): 159 s on 16 vCPUs (AMD EPYC).", "a search for a step's saddles with the learned potential PET-MAD (77 atoms): 530 s on 16 vCPUs (Intel Xeon).", "rev-vdW-DF2 search for a saddle and its ends in our DFT code, with the learned potential PET-MAD choosing the steps (77 atoms): 593 s on 16 vCPUs (Intel Xeon).", "rev-vdW-DF2 relaxation of a slab in our DFT code (72 atoms): 31 s on 16 vCPUs (AMD EPYC).", "rev-vdW-DF2 single point on a slab in our DFT code, with a search for lower electronic states, 3 runs (72 to 77 atoms): 17 to 180 s each on 16 vCPUs (AMD EPYC, Intel Xeon).", "r²SCAN+rVV10 single point on a slab in our DFT code, with a search for lower electronic states, 2 runs (72 to 77 atoms): 90 to 97 s each on 16 vCPUs (AMD EPYC).", "optB88-vdW single point on a slab in our DFT code, with a search for lower electronic states, 2 runs (72 to 77 atoms): 41 to 52 s each on 16 vCPUs (AMD EPYC).", "RPBE single point on a slab in our DFT code, with a search for lower electronic states, 2 runs (72 to 77 atoms): 27 to 38 s each on 16 vCPUs (AMD EPYC, Intel Xeon).", "searches for saddles and their ends with a learned potential, and not DFT (77 atoms): 17 s on one shared H100.", "rev-vdW-DF2 force constants of an adsorbate by finite differences in our DFT code (77 atoms): 342 s on 16 vCPUs (Intel Xeon)."]}